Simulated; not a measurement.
{"formula": "HgCd(SCN)4", "space_group": "I-4", "property": "band gap under pressure", "method": {"name": "r²SCAN, from cells of slightly less and more volume with the shape and atoms relaxed, at 0 K", "program": "dft", "known_error": "In our tests of r²SCAN on nine mostly stiff crystals without moments, the gap's dE/d ln V was on average 1.0 eV from the measured one and its dE/dP 7 meV per GPa, though a soft crystal's error per GPa can be many times that."}, "notes": ["The slopes leave out spin–orbit coupling, which can change them.", "The remaining notes are on the crystal's structure and ground state.", "The gap in r²SCAN is typically 20 to 30% too narrow, by our tests."], "caution": "Some of these results are doubtful; see the notes after them.", "structure": {"cell": {"a": 11.626, "c": 4.241}, "sites": [["Hg", "2a", 0, 0, 0], ["Cd", "2c", 0, 0.5, 0.25], ["C", "8g", 0.0826, 0.2635, 0.8651], ["N", "8g", 0.0509, 0.3489, 0.98], ["S", "8g", 0.1292, 0.1457, 0.6967]], "relaxed_in": "r²SCAN", "starting_structure": "a calculated one from the Materials Project"}, "values": {"gap_slope_with_pressure_meV_per_GPa": -80.6, "gap_slope_with_log_volume_eV": 0.61, "least_direct_gap_slope_with_log_volume_eV": 1.57, "hydrostatic_bulk_modulus_GPa": 7.6}, "ground_state": {"method": "r²SCAN", "program": "dft", "energy_above_hull_meV_per_atom": 306, "band_gap_eV": 2.85, "band_gap_with_spin_orbit_eV": 2.84, "magnetic_order": "none"}, "notes_on_the_results": {"notes": ["With 2% less and more volume (steps of 0.02 in ln V), and the shape and atoms relaxed, the pressure changes by +0.17 and −0.13 GPa, which is a bulk modulus of 7.6 GPa. Each 1% of volume changes a by 0.08% and c by 0.84%.", "The r²SCAN gap changes by −13 meV when squeezed and by +11 meV when stretched, so dE/d ln V is 0.61 eV and dE/dP is −80.6 meV per GPa.", "The least direct gap changes by −32 meV when squeezed and by +31 meV when stretched, so its dE/d ln V is 1.57 eV and its dE/dP is −207.8 meV per GPa.", "A slope of under 1 eV in the volume is within the method's error, so even its sign is unsure."]}, "run_times": {"this_property": ["r²SCAN relaxation in a fixed cell, 7 runs (14 atoms, 160 k-points): from 7 s (2 steps) to 18 s (1 step) on 16 vCPUs, summing to 89 s.", "r²SCAN single point with band energies, 3 runs (14 atoms, 48 k-points, bands at 40 k-points): 25 to 26 s each on 4 vCPUs (Intel Xeon), summing to 76 s.", "Together these used 29 vCPU-minutes."]}}